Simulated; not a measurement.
{"formula": "Mg2Rh3Sb2", "space_group": "R3m", "property": "surface energy and work function", "of": {"face": "(0 1 -1 2)", "terminations": ["half a plane of Mg, with Mg at 0.09 Å and 2 Rh at 0.95 Å beneath it as cut", "half a plane of Mg, with Rh at 0.84 Å beneath it as cut"]}, "method": {"name": "r²SCAN on a slab", "program": "dft", "known_error": "In our r²SCAN tests, work functions were 0.2 eV too low on average and up to 0.7 (37 faces of 16 crystals), and five elements' mean surface energies within 21% of measurement; compounds' are untested."}, "notes": ["The surface stress is rough: in our test on one face of a metal, it went from 0.8 to 1.9 N/m with the mesh and the thickness.", "The cut leaves half of one plane on each side, and a face that ends in a whole plane can have very different values.", "The cut breaks 16.4 Mg–Rh (2.63 to 2.79 Å), 13.4 Mg–Sb (3.02 to 3.14 Å), 8.9 Rh–Rh (3.04 to 3.08 Å) and 8.9 Rh–Sb (2.65 to 2.76 Å) bonds per nm², for the two new faces together.", "The slab's two sides differ, so its energy and stress are their means, and any pair of numbers is in the order of the terminations.", "The slab is bare and stoichiometric. A learned potential (PET-OMat) chose its cut and starting positions, from which r²SCAN relaxed it, with its middle held. A reconstruction may have been missed, and no other thickness was tried.", "The values leave out spin–orbit coupling."], "values": {"mean_surface_energy_J_per_m2": 1.27, "work_function_eV": [3.53, 3.81], "mean_tensile_surface_stress_averaged_over_directions_N_per_m": 0.7, "outer_atoms_move_out_from_slab_middle_A": [{"Mg": -0.04}, {"Mg": -0.02}]}, "structure": {"cell": {"a": 4.418, "c": 21.515}, "sites": [["Mg", "3a", 0, 0, 0], ["Mg", "3a", 0, 0, 0.4872], ["Rh", "3a", 0, 0, 0.1246], ["Rh", "3a", 0, 0, 0.6145], ["Rh", "3a", 0, 0, 0.8711], ["Sb", "3a", 0, 0, 0.2481], ["Sb", "3a", 0, 0, 0.7419]], "relaxed_in": "r²SCAN", "starting_structure": "a guess, made by putting other elements into another crystal's structure, and relaxing or resizing it with learned potentials", "slab": {"atoms": 56, "thickness_A": 14.4, "surface_cell": {"a": 4.42, "b": 15.22, "gamma": 90.0}}}, "ground_state": {"method": "r²SCAN", "program": "dft", "energy_above_hull_meV_per_atom": 0, "magnetic_order": "none"}, "notes_on_the_results": {"notes": ["Another cut of this face gives 1.24 J/m², as the mean of its two sides."]}, "run_times": {"this_property": ["The learned potential PET-OMat, first guess at the structure, which DFT may not use (7 atoms): 9 s on 4 vCPUs (AMD EPYC).", "The learned potential PET-OMat, screening and relaxations of candidate slabs, 3 runs (at most 112 atoms): from 48 s (1 face) to 2.1 min (14 faces) on 16 vCPUs, summing to 3.8 min.", "r²SCAN relaxation in a fixed cell, 5 runs (cell with vacuum): from 17 s (14 atoms, 81 k-points, 5 steps) to 1.9 min (56 atoms, 25 k-points, 5 steps) on 16 vCPUs, summing to 5.4 min.", "r²SCAN single point, 4 runs: from 49 s (14 atoms, 169 k-points, cell with vacuum) to 5.9 min (7 atoms, 1,872 k-points) on 4 vCPUs (Intel Xeon), summing to 13 min.", "r²SCAN single point, 6 runs: from 1.8 min (14 atoms, 1,008 k-points) to 5.7 min (56 atoms, 56 k-points, cell with vacuum) on 16 vCPUs (Intel Xeon), summing to 18 min.", "Together these used 8.0 vCPU-hours.", "These runs were for 5 cuts of its faces together."]}}